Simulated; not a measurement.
{"formula": "La2Ag2Au", "space_group": "Amm2", "property": "orbital make-up of the electronic states", "method": {"name": "r²SCAN, with Löwdin's projections of the states", "program": "our DFT code", "known_error": "In our tests on 61 crystals, our DFT code and VASP agreed within 0.05 eV on a centre and 1 point on a share nine times in ten, but another choice of orbitals often changes a share by 10 to 60% of itself, and typically moves a centre by 0.1 eV, or by 0.3 for an early metal's d and 0.7 for a metal's p."}, "notes": ["Our DFT code projects the states on free atoms' orbitals, made orthogonal by Löwdin's method, and our own script averages over energy, so counts and shares are approximate.", "A shell's centre is the mean energy of the middle 80% of its filled states, over all its element's atoms, and its marks are the means around their 10% and 90% points. Its count includes its share of the bonds, so a formally empty shell has one too.", "Energies are from the Fermi level, and states are counted down to −12 eV, or −17 for La 5d. A shell may have gaps between its marks, so its centre is a mean and needn't be a level. Weight in a distant band can pull a mark far out, and the centre too.", "Densities of states are of both spins, and are converged to about 5%, except beside narrow peaks and in dips. Those at the Fermi level are averaged over about 0.1 eV, so beside a steep edge they take in its tail.", "The rest of the states lies in shells that aren't named, such as most elements' outer s, or in no orbital, as between the atoms. Most metals' empty p shells aren't projected on, so their neighbours' counts and shares take in part of that weight.", "The d shell of La is wide enough to take in part of the neighbours' states, so its weight in the filled states and at the Fermi level can be too high.", "The f shell of La is empty in the free atom, so its count is mixed in from other states, and its weight in the filled states and at the Fermi level depends much on the projection.", "These states are calculated without spin–orbit coupling, which would split Au 5d."], "values": {"filled_shells": {"La 5d": {"electrons_per_atom": 2.3, "centre_eV": -2.08, "lower_mark_eV": -5.5, "upper_mark_eV": -0.2}, "La 4f": {"electrons_per_atom": 0.2, "centre_eV": -2.04, "lower_mark_eV": -5.5, "upper_mark_eV": -0.1}, "Ag 4d": {"electrons_per_atom": 9.7, "centre_eV": -5.06, "lower_mark_eV": -6.0, "upper_mark_eV": -4.2}, "Au 5d": {"electrons_per_atom": 9.6, "centre_eV": -5.02, "lower_mark_eV": -6.0, "upper_mark_eV": -4.1}}, "states_at_the_fermi_level_per_eV_per_atom": 0.68, "mean_states_per_eV_per_atom_in_ranges_from_the_fermi_level": {"−1.5 to 0 eV": 0.5, "−0.3 to 0 eV": 0.69, "0 to 0.3 eV": 0.78, "0 to 1.5 eV": 1.13}, "shares_at_the_fermi_level_percent": {"La 5d": 65, "La 4f": 8, "Ag 4d": 3, "Au 5d": 1, "the rest": 24}, "states_at_the_fermi_level_per_eV_per_atom_of_its_element": {"La 5d": 1.1, "La 4f": 0.13, "Ag 4d": 0.047, "Au 5d": 0.045}}, "structure": {"cell": {"a": 3.877, "b": 4.435, "c": 15.087}, "sites": [["La", "2a", 0, 0, 0], ["La", "2a", 0, 0, 0.245], ["Ag", "2b", 0.5, 0, 0.43], ["Ag", "2b", 0.5, 0, 0.6217], ["Au", "2b", 0.5, 0, 0.8173]], "relaxed_in": "r²SCAN", "starting_structure": "a calculated one from the Alexandria database"}, "ground_state": {"method": "r²SCAN", "program": "our DFT code", "energy_above_hull_meV_per_atom": 65, "magnetic_order": "none"}, "notes_on_the_results": {"notes": ["Within 1.5 eV of the Fermi level the density of states, per eV and atom and averaged over about 0.1 eV, is highest (2.54) at the upper end of that range. Within 1.5 eV of the Fermi level it is lowest (0.24) at −1.25 eV."]}, "run_times": {"this_property": ["Our DFT code, r²SCAN single point with density of states (5 atoms, 576 k-points, 4,352-point k-mesh for the density of states): 48 s on 16 vCPUs (AMD EPYC)."]}}